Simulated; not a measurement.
{"formula": "YAuSnTe3", "space_group": "P2_1/m", "property": "band gap", "method": {"name": "HSE06, without phonons or spin–orbit coupling, but for the values that name the coupling", "program": "our DFT code", "known_error": "In our tests on 27 semiconductors to which it gave under 1 eV, HSE06 missed the measured gap by 0.2 eV on average."}, "notes": ["HSE06's band edges were sought on its k-mesh, at points where the ground state's bands lie at or near their edges, and where its own levels pointed to a narrower gap. So a place that symmetry doesn't fix is usually taken from those bands, and is only rough.", "The change that spin–orbit coupling makes to the gap is from HSE06 made self-consistent with it.", "In our tests on 16 gaps under 4 eV, HSE06 with the coupling was 0.2 eV narrower than measured on average, and it can be 1 eV narrower in an ionic crystal.", "Coordinates of k are in the reciprocal axes of the conventional cell."], "values": {"band_gap_eV": 0.91, "gap_type": "indirect", "valence_top_at": "near k = (0.2, 0.08, −0.3)", "conduction_bottom_at": "near k = (0.08, 0, 0.24)", "least_direct_gap_eV": 1.13, "least_direct_gap_at": "Γ", "band_gap_with_spin_orbit_eV": 0.82, "least_direct_gap_with_spin_orbit_eV": 1.02}, "structure": {"cell": {"a": 8.241, "b": 4.299, "c": 10.597, "beta": 107.06}, "sites": [["Y", "2e", 0.2138, 0.25, 0.178], ["Au", "2e", 0.6172, 0.25, 0.5998], ["Sn", "2e", 0.8076, 0.25, 0.2974], ["Te", "2e", 0.0759, 0.25, 0.8714], ["Te", "2e", 0.2034, 0.25, 0.4684], ["Te", "2e", 0.5314, 0.25, 0.8285]], "relaxed_in": "r²SCAN+rVV10", "starting_structure": "a calculated one from the Open Quantum Materials Database"}, "ground_state": {"method": "r²SCAN+rVV10", "program": "our DFT code", "energy_above_hull_meV_per_atom": 74, "band_gap_eV": 0.61, "band_gap_with_spin_orbit_eV": 0.53, "magnetic_order": "none"}, "repeats": [{"of": "relaxation and ground state", "report": ["VASP relaxed YAuSnTe₃ again in r²SCAN+rVV10, from our DFT code's structure but with its own starting spins, with VASP's own PAW files and energies of the elements. Our DFT code's values are in brackets.", "It has space group P2_1/m, with a = 8.259 Å (8.241 Å), b = 4.306 Å (4.299 Å), c = 10.621 Å (10.597 Å), β = 107.10° (107.06°), and no atom shifted by more than 0.026 Å within the cell.", "Formation energy: −0.741 eV per atom (−0.738).", "Volume: 30.09 Å³ per atom (29.91).", "Gap in HSE06: 0.94 eV (0.91).", "Gap in r²SCAN+rVV10: 0.63 eV (0.61).", "For the gap, VASP ran HSE06 on a coarse k-mesh. Its gap is corrected by the change in our DFT code's from that mesh to the ground state's, which is −0.01 eV."], "run_times": {"this_calculation": ["The learned potential PET-OMat, finite-difference Hessian to precondition DFT's relaxation, 2 runs (12 atoms): 10 to 13 s each on 4 vCPUs (AMD EPYC).", "Our DFT code, HSE06 single point with band energies (12 atoms, 4 k-points, bands at 3 k-points): 21 s on 16 vCPUs (Intel Xeon)."]}}], "notes_on_the_results": {"notes": ["At their nearest, the two edges' k-points lie 0.24 Å⁻¹ apart."]}, "run_times": {"this_property": ["Our DFT code, HSE06 single point with band energies, 2 runs (12 atoms): 14 s (12 k-points, bands at 2 k-points) and 26 s (50 k-points, bands at 10 k-points) on 16 vCPUs (AMD EPYC).", "Our DFT code, HSE06+SOC single point with band energies (12 atoms, 12 k-points, bands at 2 k-points): 3.6 min on 32 vCPUs (Intel Xeon).", "Together these used 2.1 vCPU-hours."]}}